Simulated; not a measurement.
{"formula": "C2HAg2ClN2S2", "space_group": "P2_1/c", "property": "effective masses", "method": {"name": "r²SCAN+rVV10 without spin–orbit coupling or phonons, as the bare bands' conductivity masses, averaged over each edge's carriers at 300 K", "program": "The DFT code and BoltzTraP2 26.3.1"}, "notes": ["A carrier's mass is the harmonic mean over directions.", "The distance to the next band is the least at one k-point, among the states within 0.1 eV of the edge.", "Values are capped at 50 mₑ. A heavier mass is only rough, and the interpolation's noise can make it far too light.", "Coordinates of k are in the reciprocal axes of the conventional cell.", "The remaining notes are on the crystal's structure and ground state.", "r²SCAN+rVV10 puts Cu's and Ag's filled d levels too high, so such a compound's gap is typically 0.6 to 1.1 eV too narrow, and can close."], "caution": "Some of these results are doubtful; see the notes after them.", "values": {"electron_mass_mₑ": 6.8, "electron_masses_by_direction_mₑ": {"along b": 3.6, "normal to the bc plane": 6.8, "along c": "over 50"}, "electron_density_of_states_mass_mₑ": 8.5, "effective_density_of_conduction_states_at_300_K_per_cm3": 6.2e+20, "conduction_bottom_at": "zone-boundary point k = (0, 0.5, 0)", "distance_to_the_next_conduction_band_eV": 0.0, "hole_mass_mₑ": 3.1, "hole_masses_by_direction_mₑ": {"at 9° from a": 1.9, "at 9° from the normal to the ab plane": 4.4, "along b": 4.9}, "hole_density_of_states_mass_mₑ": 3.3, "effective_density_of_valence_states_at_300_K_per_cm3": 1.5e+20, "valence_top_at": "Γ", "distance_to_the_next_valence_band_eV": 0.0}, "structure": {"cell": {"a": 3.841, "b": 11.14, "c": 15.342, "beta": 91.96}, "sites": [["Ag", "4e", 0.0733, 0.0128, 0.4048], ["Ag", "4e", 0.386, 0.2117, 0.2266], ["C", "4e", 0.3927, 0.6451, 0.5987], ["C", "4e", 0.4501, 0.219, 0.5147], ["N", "4e", 0.3452, 0.1843, 0.4357], ["N", "4e", 0.4379, 0.2385, 0.8718], ["H", "4e", 0.2986, 0.5748, 0.6408], ["S", "4e", 0.3303, 0.645, 0.4873], ["S", "4e", 0.3868, 0.1407, 0.6091], ["Cl", "4e", 0.1047, 0.5506, 0.2686]], "relaxed_in": "r²SCAN+rVV10", "starting_structure": "a measured one from the Crystallography Open Database"}, "ground_state": {"method": "r²SCAN+rVV10", "program": "dft", "energy_above_hull_meV_per_atom": 254, "magnetic_order": "none"}, "notes_on_the_results": {"notes": ["Electrons, whose edge lies at the zone-boundary point k = (0, 0.5, 0): 3.57 mₑ along b, 6.82 normal to the bc plane and 86 along c, with a harmonic mean of 6.85. Their density-of-states mass, with all bands and valleys, is 8.48 mₑ. Two bands meet at the edge, to within 5 meV."], "on_the_method": {"known_error": "We have no test on bands as narrow as its electrons' and holes', whose masses depend strongly on the functional, and whose real carriers often hop as small polarons."}}, "run_times": {"this_property": ["r²SCAN+rVV10 single point with band energies, 7 runs (40 atoms, 20 k-points): from 10 s (bands at 1 k-point) to 82 s (bands at 320 k-points) on 16 vCPUs (AMD EPYC), summing to 4.9 min.", "BoltzTraP2, band interpolation and Boltzmann transport (40 atoms, 8 bands, 425 irreducible k-points): 8 s on 4 vCPUs (AMD EPYC).", "Together these used 79 vCPU-minutes."]}}